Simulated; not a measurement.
{"formula": "NiRuIr", "space_group": "Imm2", "property": "orbital make-up of the electronic states", "method": {"name": "r²SCAN, with Löwdin's projections of the states", "program": "our DFT code", "known_error": "In our tests on 61 crystals, our DFT code and VASP agreed within 0.05 eV on a centre and 1 point on a share nine times in ten, but another choice of orbitals often changes a share by 10 to 60% of itself, and typically moves a centre by 0.1 eV, or by 0.3 for an early metal's d and 0.7 for a metal's p."}, "notes": ["Our DFT code projects the states on free atoms' orbitals, made orthogonal by Löwdin's method, and our own script averages over energy, so counts and shares are approximate.", "A shell's centre is the mean energy of the middle 80% of its filled states, over all its element's atoms, and its marks are the means around their 10% and 90% points. Its count includes its share of the bonds, so a formally empty shell has one too.", "Energies are from the Fermi level, and states are counted down to −12 eV. A shell may have gaps between its marks, so its centre is a mean and needn't be a level. Weight in a distant band can pull a mark far out, and the centre too.", "Densities of states are of both spins, and are converged to about 5%, except beside narrow peaks and in dips. Those at the Fermi level are averaged over about 0.1 eV, so beside a steep edge they take in its tail.", "The rest of the states lies in shells that aren't named, such as most elements' outer s, or in no orbital, as between the atoms. Most metals' empty p shells aren't projected on, so their neighbours' counts and shares take in part of that weight.", "These states are calculated without spin–orbit coupling, which would split Ir 5d."], "structure": {"cell": {"a": 2.683, "b": 3.661, "c": 7.805}, "sites": [["Ni", "2a", 0, 0, 0], ["Ru", "2a", 0, 0, 0.3351], ["Ir", "2a", 0, 0, 0.6667]], "relaxed_in": "r²SCAN", "starting_structure": "a calculated one from the Alexandria database"}, "values": {"filled_shells": {"Ni 3d": {"electrons_per_atom": 8.8, "centre_eV": -2.02, "lower_mark_eV": -4.3, "upper_mark_eV": -0.6}, "Ru 4d": {"electrons_per_atom": 7.2, "centre_eV": -3.42, "lower_mark_eV": -6.1, "upper_mark_eV": -0.8}, "Ir 5d": {"electrons_per_atom": 7.8, "centre_eV": -4.0, "lower_mark_eV": -6.3, "upper_mark_eV": -1.0}}, "states_at_the_fermi_level_per_eV_per_atom": 0.86, "mean_states_per_eV_per_atom_in_ranges_from_the_fermi_level": {"−1.5 to 0 eV": 1.35, "−0.3 to 0 eV": 0.89, "0 to 0.3 eV": 0.89, "0 to 1.5 eV": 1.06}, "shares_at_the_fermi_level_percent": {"Ru 4d": 37, "Ni 3d": 32, "Ir 5d": 25, "the rest": 6}, "states_at_the_fermi_level_per_eV_per_atom_of_its_element": {"Ni 3d": 0.83, "Ru 4d": 0.97, "Ir 5d": 0.64}}, "ground_state": {"method": "r²SCAN", "program": "our DFT code", "energy_above_hull_meV_per_atom": 28, "magnetic_order": "none"}, "notes_on_the_results": {"notes": ["Within 1.5 eV of the Fermi level the density of states, per eV and atom and averaged over about 0.1 eV, is highest (1.80) at −1.30 eV. Within 1.5 eV of the Fermi level it is lowest (0.49) at the upper end of that range."]}, "run_times": {"this_property": ["Our DFT code, r²SCAN single point with density of states (3 atoms, 14×14×14 k-mesh, 26×26×26 k-mesh for the density of states): 32 s on 16 vCPUs (AMD EPYC)."]}}